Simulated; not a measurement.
{"formula": "Mg2ZrIn", "space_group": "P4/mmm", "property": "Bader charges", "method": {"name": "r²SCAN, with Bader's analysis of the density", "program": "our DFT code", "known_error": "In our tests on over 100 crystals, our DFT code's and VASP's mean charges of an element differed by 0.01 e in the median, and by about 0.3 e at most, in perchlorates, where our DFT code's match a calculation with all the electrons."}, "notes": ["A Bader charge is not an oxidation state: in a salt it's usually smaller, and in an alloy it also counts how the atoms share the space.", "Our own script averages the atoms' charges, and gives any maximum of the density on a bond between two like atoms of a non-metal or metalloid to those atoms.", "Electrons between the atoms, as in an electride, count as an atom's unless the density has a maximum there."], "values": {"mean_charges_e": {"Mg": 1.23, "Zr": -0.22, "In": -2.23}, "mean_basin_volumes_Å3": {"Mg": 8.9, "Zr": 29.1, "In": 38.8}}, "structure": {"cell": {"a": 4.352, "c": 4.523}, "sites": [["Mg", "2e", 0, 0.5, 0.5], ["Zr", "1a", 0, 0, 0], ["In", "1c", 0.5, 0.5, 0]], "relaxed_in": "r²SCAN", "starting_structure": "a calculated one from the Alexandria database"}, "ground_state": {"method": "r²SCAN", "program": "our DFT code", "energy_above_hull_meV_per_atom": 0, "magnetic_order": "none"}, "run_times": {"this_property": ["Our DFT code, r²SCAN single point with Bader charges (4 atoms, 2,420 k-points): 18 s on 4 vCPUs (AMD EPYC)."]}}